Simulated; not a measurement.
{"formula": "Au12Zn3Al", "space_group": "P4/mmm", "property": "plasma frequency and Fermi velocity", "method": {"name": "r²SCAN", "program": "The DFT code and BoltzTraP2 26.3.1", "known_error": "In our tests on 28 metals, its plasma frequencies missed the measured ones by 13% in the median and were mostly too high, most of all in the magnets Fe and FeSn, at 1.7 and 2.6 times the measured."}, "notes": ["BoltzTraP2 interpolated the bands from 9537 irreducible k-points. The sums over the Fermi surface are at 300 K, without spin–orbit coupling. The plasma frequency is Drude's, unscreened. All electrons are taken to have one mean free path λ, which isn't calculated. Correlations that make electrons heavier are left out."], "values": {"plasma_frequency_eV": 7.47, "rms_fermi_velocity_1e5_m_per_s": 10.6, "resistivity_times_mean_free_path_1e-16_ohm_m2": 9.66, "lowest_plasma_frequency_eV": 7.14, "highest_plasma_frequency_eV": 7.62, "resistivity_times_mean_free_path_along_best_axis_1e-16_ohm_m2": 9.28, "resistivity_times_mean_free_path_along_worst_axis_1e-16_ohm_m2": 10.5}, "structure": {"cell": {"a": 4.08, "c": 16.05}, "sites": [["Au", "1a", 0, 0, 0], ["Au", "1b", 0, 0, 0.5], ["Au", "2g", 0, 0, 0.2497], ["Au", "4i", 0, 0.5, 0.1247], ["Au", "4i", 0, 0.5, 0.3756], ["Zn", "1c", 0.5, 0.5, 0], ["Zn", "2h", 0.5, 0.5, 0.2491], ["Al", "1d", 0.5, 0.5, 0.5]], "relaxed_in": "r²SCAN", "starting_structure": "a calculated one from the Alexandria database"}, "ground_state": {"method": "r²SCAN", "program": "dft", "energy_above_hull_meV_per_atom": 43, "magnetic_order": "none"}, "notes_on_the_results": {"notes": ["The plasma frequency is 7.62 eV in the ab plane and 7.14 along c, with a root mean square of 7.47. On their own k-mesh, these sums have 0.32 states per eV and atom at the Fermi level.", "The resistivity times λ is 9.28 × 10⁻¹⁶ Ω m² in the ab plane and 10.5 along c, with a harmonic mean of 9.66."]}, "run_times": {"this_property": ["r²SCAN single point with band energies, 33 runs (16 atoms, 196 k-points): from 11 s (bands at 40 k-points) to 1.8 min (bands at 636 k-points) on 16 vCPUs (Intel Xeon), summing to 30 min.", "BoltzTraP2, band interpolation and Boltzmann transport, 5 runs (16 atoms, 9 bands): from 10 s (40 irreducible k-points) to 30 s (1,309 irreducible k-points) on 4 vCPUs, summing to 86 s.", "BoltzTraP2, band interpolation and Boltzmann transport, 2 runs (16 atoms, 9 bands): 72 s (3,570 irreducible k-points) and 7.2 min (9,537 irreducible k-points) on 32 vCPUs.", "Together these used 13 vCPU-hours."]}}